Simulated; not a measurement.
{"formula": "Li3MnFeO6", "space_group": "C2", "property": "orbital make-up of the electronic states", "method": {"name": "r²SCAN+U (U = 1.7 eV on Mn and 2.5 eV on Fe), with Löwdin's projections of the states", "program": "our DFT code", "known_error": "In our tests on eleven compounds of Cr to Ni, VASP's U, which acts on other orbitals than our DFT code's, gave the d states 1 to 9 points more of the valence edge, in one made the lowest empty state another band's, and moved the d states' centre up by up to 0.4 eV and the anion's p down by up to 0.6 in the five where those were compared, while another choice of orbitals often changes a share by 10 to 60% of itself."}, "notes": ["Our DFT code projects the states on free atoms' orbitals, made orthogonal by Löwdin's method, and our own script averages over energy, so counts and shares are approximate.", "A shell's centre is the mean energy of the middle 80% of its filled states, over all its element's atoms, and its marks are the means around their 10% and 90% points. Its count includes its share of the bonds, so a formally empty shell has one too.", "What a shell has below the lowest energy that is counted, as in the 2s bands of N, O and F, is left out, so its count can be short.", "Energies are from the valence-band top, and states are counted down to −12 eV. A shell may have gaps between its marks, so its centre is a mean and needn't be a level. Weight in a distant band can pull a mark far out, and the centre too.", "The U lowers the filled states of the shell that it acts on and raises the empty ones, so these figures depend on its size.", "The shares of the highest filled and the lowest empty state are means over any states that are degenerate with them. Those within 0.3 eV can differ, since a flatter band nearby can outweigh that state.", "The rest of the states lies in shells that aren't named, such as most elements' outer s, or in no orbital, as between the atoms. Most metals' empty p shells aren't projected on, so their neighbours' counts and shares take in part of that weight.", "The remaining notes are on the crystal's structure and ground state.", "In our tests on oxides, the gap in r²SCAN with a U missed measured ones by 0.5 eV on average, and was about as often too wide as too narrow.", "r²SCAN+U can choose the wrong magnetic order, or give one to a crystal that really has none."], "values": {"filled_shells": {"Mn 3d": {"electrons_per_atom": 4.8, "centre_eV": -3.54, "lower_mark_eV": -5.5, "upper_mark_eV": -0.9}, "Fe 3d": {"electrons_per_atom": 5.6, "centre_eV": -5.36, "lower_mark_eV": -6.8, "upper_mark_eV": -2.1}, "O 2p": {"electrons_per_atom": 5.0, "centre_eV": -2.43, "lower_mark_eV": -5.0, "upper_mark_eV": -0.6}}, "shares_within_0.3_eV_of_the_valence_band_top_percent": {"O 2p": 83, "Mn 3d": 14, "Fe 3d": 1, "the rest": 2}, "shares_within_0.3_eV_of_the_conduction_band_bottom_percent": {"O 2p": 61, "Fe 3d": 31, "Mn 3d": 4, "the rest": 5}, "shares_of_the_highest_filled_state_percent": {"O 2p": 78, "Mn 3d": 19, "Fe 3d": 2, "the rest": 2}, "shares_of_the_lowest_empty_state_percent": {"O 2p": 59, "Fe 3d": 32, "Mn 3d": 3, "the rest": 6}}, "structure": {"cell": {"a": 4.837, "b": 8.581, "c": 5, "beta": 107.56}, "sites": [["Li", "2a", 0, 0, 0], ["Li", "2a", 0, 0.3197, 0], ["Li", "2b", 0, 0.1655, 0.5], ["Mn", "2b", 0, 0.5011, 0.5], ["Fe", "2b", 0, 0.8283, 0.5], ["O", "4c", 0.2169, 0.6677, 0.7126], ["O", "4c", 0.2423, 0.9775, 0.7188], ["O", "4c", 0.2509, 0.8494, 0.2833]], "relaxed_in": "r²SCAN+U (U = 1.7 eV on Mn and 2.5 eV on Fe)", "starting_structure": "a calculated one from the Open Quantum Materials Database"}, "ground_state": {"method": "r²SCAN+U", "program": "our DFT code", "energy_above_hull_meV_per_atom": 68, "magnetic_order": "ferrimagnetic"}, "run_times": {"this_property": ["Our DFT code, r²SCAN+U single point with density of states (11 atoms, 6×6×6 k-mesh, 2,352-point k-mesh for the density of states, spin-polarised): 1.9 min on 16 vCPUs (Intel Xeon)."]}}